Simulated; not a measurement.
{"formula": "Ba2Pd6SnP", "space_group": "R-3m", "property": "Bader charges", "method": {"name": "r²SCAN, with Bader's analysis of the density", "program": "our DFT code", "known_error": "In our tests on over 100 crystals, our DFT code's and VASP's mean charges of an element differed by 0.01 e in the median, and by about 0.3 e at most, in perchlorates, where our DFT code's match a calculation with all the electrons."}, "notes": ["A Bader charge is not an oxidation state: in a salt it's usually smaller, and in an alloy it also counts how the atoms share the space.", "Our own script averages the atoms' charges, and gives any maximum of the density on a bond between two like atoms of a non-metal or metalloid to those atoms.", "Electrons between the atoms, as in an electride, count as an atom's unless the density has a maximum there.", "The values leave out spin–orbit coupling."], "structure": {"cell": {"a": 6.553, "c": 17.903}, "sites": [["Ba", "6c", 0, 0, 0.2819], ["Pd", "18h", 0.143, 0.857, 0.1164], ["Sn", "3a", 0, 0, 0], ["P", "3b", 0, 0, 0.5]], "relaxed_in": "r²SCAN", "starting_structure": "a calculated one from the Alexandria database"}, "values": {"mean_charges_e": {"Ba": 1.34, "Pd": -0.47, "Sn": 0.3, "P": -0.18}, "mean_basin_volumes_Å3": {"Ba": 27.0, "Pd": 21.7, "Sn": 22.1, "P": 15.5}}, "ground_state": {"method": "r²SCAN", "program": "our DFT code", "energy_above_hull_meV_per_atom": 9, "magnetic_order": "none"}, "run_times": {"this_property": ["Our DFT code, r²SCAN single point with Bader charges (10 atoms, 432 k-points): 29 s on 4 vCPUs (AMD EPYC)."]}}